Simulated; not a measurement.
{"defect": "one of the stack's own As–As bonds", "passivant": "2 F", "place": "1.0 Å into the GaAs from interface 1, the upper As-terminated (001) face of GaAs under Al₂O₃", "stack": "Al₂O₃ on As-terminated GaAs(001)", "series": ["the passivants of one bond (at As97–As100, one of the stack's own As–As bonds) in a stack of Al₂O₃ on As-terminated GaAs(001), by the passivant"], "model": "The clean cell has 242 atoms and is 11.3 × 11.3 Å in the plane. It repeats 19 Å of GaAs and 12 Å of amorphous Al₂O₃, with no vacuum. The cell is a periodic stack of 19 Å of GaAs(001), at its own r²SCAN lattice in the plane, and 12 Å of amorphous Al₂O₃, of about 3.1 g/cm³. The channel's two faces have 12 As–Al and 4 As–H bonds, and 4 As–As between their own atoms. The film has just enough oxygen to close every shell. The learned potentials NEP89 and PET-MAD melted the film and cooled it over about 110 ps, with restraints that kept the faces' chosen bonds, the layers and a small dipole, and kept it from crystallising. It was chosen from several such quenches for a clean gap and a weak field in the channel, in r²SCAN. r²SCAN made and undid 24 defects in it, to let it settle, and relaxed its atoms and its period. A real interface has many local structures, and this is only one model. Its faces' As was allowed to bond to the film's metal but not to O, which sets a large dipole. Eight As atoms there are threefold. In HSE06 the film's bands, and probably its defects' levels with them, lie 1.0 eV lower against the channel than on a cation-terminated (001) face, and the barrier for electrons is 0.4 eV in place of 1.4. Measured barriers are nearer the latter.", "method": "Plane-wave PAW DFT in our DFT code, with waves that fade out about a cutoff of 510 eV and end at 561, the one k-point (¼, ¼, ¼) and 0.01 eV of Gaussian smearing. The meta-GGA r²SCAN and the screened hybrid HSE06 each relaxed all the atoms, at a fixed lattice. The learned potential PET-MAD, which knows no charge, relaxed 44 starts of the bare defect and 56 with the passivant, and proposed their forms. Rough neutral single points, and then the relaxed states' orbitals, suggested which charges could be stable with the Fermi level between about -1.6 and 1.5 eV on HSE06's scale below. No charge past ±4 was tried, nor past ±2 in a cell that differs from the clean one only by an O atom or an added H. r²SCAN relaxed the likeliest forms, and any that were built by rule, with the charge 0, −1 or −2 when bare and 0, −1 or −2 with the passivant. In each charge that the bare defect or the passivated one held, it also relaxed any new form among the lowest two that another learned potential found from those forms and 32 or more distortions. For the bare and the passivated defect that search had two rounds, whose starts and forms are counted together, repeats included. The second had more and other distortions, and handed up to twice as many forms to r²SCAN. In the end each charge's Gaussian was moved across the layers from the defect's centre, by its fitted dipole over that charge and by 4 Å at most. The dipole was fitted again there, and that correction is the one used unless it gave a lower energy. The forms were then ranked again. HSE06 relaxed the lowest of them, and further starts. Each charge's lowest state was then solved again with a free spin and a search for lower electronic states. A charge counts only if it stays at the defect, and its periodic images are removed by this study's own solution of Komsa and Pasquarello's model for layered dielectrics. The single points are only of the charges that HSE06 holds. So small a cell can't show a shallow level. A layer's band edges are calculated apart, in the same functional on a k-mesh, and lined up by the potential at its inner atoms. They are the bulk material's, and lack a thin layer's confinement, though a monolayer's are those of the lone sheet. A crystal's have r²SCAN's shift from spin–orbit coupling, which nothing else has, and a glass's lie in the tails of its bands. No energy has vibrations or temperature.", "known_errors": "Against 10 measured activation energies of H₂'s reaction with dangling bonds and of the H's loss, with zero-point terms, HSE06 was 0.35 eV off on average (16% of their size). That missed our marks, but beat predicting no change between like cases. The others' mean misses were: HISS 0.36 eV (17%), r²SCAN 0.39 eV (18%). At the Si and Ge of a channel, its barriers counted from H₂ in the gas were on average 0.33 eV too low (21%), and its energies to free an H atom 0.48 eV too high (18%). Some of the measured barriers count from H₂ dissolved in the oxide, which could move that first error by 0.1 eV (6%) either way. Those are all in Si, SiGe, SiC or SiO₂, and no other material's, passivant's or step's energy was checked. r²SCAN's anharmonic X–H stretches were on average 2.6% from 12 measured ones, some of them on free surfaces. That failed our check, as it did no better between like cases than predicting no change. Against 10 measured levels of dangling bonds at Si and SiC under SiO₂, HSE06 was 0.58 eV off on average (28% of the gap). That failed our check, as it did no better between like cases than predicting no change. On Si its +1/0 levels were on average 0.31 eV too low (28%), and its 0/−1 levels 0.13 eV too high (12%). On SiC those of a C adatom over a second-layer C, which may not be the measured centre, were 2.01 eV too high (62%). Against 46 measured levels of main-group defects in bulk crystals, placed in the middle of such stacks' channels, HSE06 gave a value for 43, and was 0.13 eV off on average (7% of the gap). That missed our marks, but beat predicting no change between like cases. Against 24 measured levels of transition metals placed likewise, HSE06 was 0.18 eV off on average (13% of the gap). That passed our check. Against 9 measured levels in insulators, which are less surely assigned, HSE06 gave a value for 7, and was 0.54 eV off on average (8% of the insulator's calculated gap), mostly too low. That missed our marks, but beat predicting no change between like cases. Against 36 measured valence offsets at insulators, HSE06 was 0.73 eV off on average (36% of their size), mostly too low. That missed our marks, but beat predicting no change between like cases. HSE06's isotropic hyperfine couplings were a median of 22% from 9 measured ones. That missed our marks, but beat predicting no change between like cases. This stack's HSE06 barrier for holes from GaAs into amorphous Al₂O₃, as a mean over its interfaces, is 1.01 eV (36%) over the median of 3 laboratories' measurements, which span 0.7 eV. This stack's HSE06 barrier for electrons from the valence edge of GaAs into amorphous Al₂O₃, as a mean over its interfaces, is 1.87 eV (54%) under the median of 2 laboratories' measurements. A 4×4 k-mesh moved r²SCAN's formation energies of seven defects by up to 0.03 eV (about 1%) in a stack on Si that is 12 Å wide, and a Si vacancy's by 0.18 eV (about 5%) in one of 11 Å. The search for forms had one round unless the method says two, and it can miss a lower one, above all in a glass. After one round, a harder search put some charge over 0.1 eV lower in r²SCAN in 18 of 70 random defects, by 0.55 eV on average (19% of those formation energies) and up to 1.3. After two, a third round did so in 8 of 50 others, by 0.47 eV on average (23% of those formation energies) and up to 1.0. A state with fewer than two unpaired electrons had our DFT code's light search for lower electronic states, and its standard one lowered none of 180 such states. In 139 defects, VASP's r²SCAN levels on the same structures differed by 0.02 eV on average (0.8% of the first layer's HSE06 gap). In 73 cases drawn at random, a wider search from another seed found a passivated form over 0.1 eV lower in r²SCAN for 21, by up to 3.44 eV (74% of its binding energy). In 69 cases, VASP's r²SCAN binding energy on the same structures differed by 0.03 eV on average (0.5%).", "notes": ["In HSE06's charge −1 the passivant has left the defect's own atoms, and bonds to Al119 and Al127.", "In HSE06's charge −2 the passivant has left the defect's own atoms, and bonds to Al119, Al140, Al160 and Al192.", "In HSE06's charge −1 and −2 the named bond is still whole, and another has broken.", "The lone interstitial: In HSE06's charge +1 it brings the new bonds As53–F243 and Ga62–F243. In HSE06's charge −1 it brings the new bond Ga61–F243.", "At a level outside the gap of GaAs, one of the two charges would in time give its carrier to those bands. It stays at the defect here, since this thin cell's gap is wider or its own atoms hold it.", "Bare: Its neutral state is taken as the clean stack, though the search found that the stack can rearrange there, to lie up to 0.12 eV lower."], "conventions": "Edges, levels and orbitals count from each functional's own valence edge of GaAs, where that layer comes nearest to the bare defect, though a lone interstitial inside that layer counts from the edge at its own place. A built-in field makes that edge vary with depth, which moves any energy that changes the charge. A binding energy is what it takes to remove the passivant, and a reaction energy is negative where passivation gives energy off. An energy at an edge or at mid-gap has the Fermi level there in GaAs, and each defect in its lowest held charge. Atoms keep their numbers in the clean stack, added ones follow those, and z runs across the layers. Each near atom is at its periodic image nearest the defect, so a bond may cross the cell's edge. An IAO charge is an atom's charge in our DFT code's intrinsic atomic orbitals.", "band_edges_eV": {"HSE06": {"GaAs": {"valence": 0.0, "conduction": 1.25}, "amorphous Al₂O₃": {"valence": -3.98, "conduction": 1.46}}, "HISS": {"GaAs": {"valence": 0.0, "conduction": 1.62}, "amorphous Al₂O₃": {"valence": -4.57, "conduction": 1.93}}, "TASK": {"GaAs": {"valence": 0.0, "conduction": 1.56}, "amorphous Al₂O₃": {"valence": -3.7, "conduction": 2.42}}, "r²SCAN": {"GaAs": {"valence": 0.0, "conduction": 0.85}, "amorphous Al₂O₃": {"valence": -3.34, "conduction": 1.03}}, "G₀W₀ from HSE06, in the bulk crystal, on HSE06's scale, with no like correction to the defect's levels": {"known_error": "G₀W₀'s edges aren't shown to be better than the hybrids'. It has no vertex terms or vibrations, its gap of Si is 1.41 eV, or 26% over the 1.12 measured at room temperature, and a start from r²SCAN made seven crystals' gaps 6 to 15% narrower.", "GaAs": {"valence": -0.58, "conduction": 0.91}}}, "binding_energy_eV": {"against 2 free F atoms": {"with both in charge 0": {"HSE06": 8.43, "HISS": 8.67, "r²SCAN": 8.97}, "with both in charge −1": {"HSE06": 9.39, "HISS": 9.7, "r²SCAN": 9.87}, "at the valence edge": {"HSE06": 9.47, "HISS": 9.58, "r²SCAN": 10.59}, "at mid-gap": {"HSE06": 10.71, "HISS": 11.2, "r²SCAN": 11.44}, "at the conduction edge": {"HSE06": 11.96, "HISS": 12.82, "r²SCAN": 12.3}}, "against 2 separate atoms of interstitial F, as found at one place 8.9 Å into the GaAs": {"at the valence edge, where HSE06 gives that the charge +1": {"HSE06": 4.52, "r²SCAN": 5.21}, "at mid-gap, where HSE06 gives that the charge −1": {"HSE06": 5.2, "r²SCAN": 5.21}, "at the conduction edge, where HSE06 gives that the charge −1": {"HSE06": 5.2, "r²SCAN": 5.21}}}, "reaction_energy_at_mid-gap_eV": {"exchanging atoms with F₂ molecules": {"HSE06": -9.16, "HISS": -9.9, "r²SCAN": -9.73}, "from 2 HF, giving off H₂": {"HSE06": -3.35, "HISS": -3.82, "r²SCAN": -4.1}}, "effect on the gap of GaAs": {"bare, it is neutral across the gap; with the passivant, it has the charge −2 across the gap, as a fixed charge or an ionised acceptor": ["HSE06", "HISS", "r²SCAN"], "bare, it has a deep level in the gap, with a charge that has rebonded; with the passivant, it has the charge −2 across the gap, as a fixed charge or an ionised acceptor": ["TASK"]}, "lowest_held_charges_as_the_Fermi_level_rises_through_that_gap": {"bare": {"HSE06": ["0"], "HISS": ["0"], "TASK": ["0", "−1"], "r²SCAN": ["0"]}, "passivated": {"HSE06": ["−2"], "HISS": ["−2"], "TASK": ["−2"], "r²SCAN": ["−2"]}}, "charge_transition_levels_eV": {"bare": {"0/−1": {"HSE06": 1.53, "HISS": 1.7, "TASK": 1.32, "r²SCAN": 1.21}}, "passivated": {"0/−1, which are never the lowest together in HSE06": {"HSE06": 0.58, "HISS": 0.67, "TASK": 0.39, "r²SCAN": 0.31}, "0/−2": {"HSE06": -0.52, "HISS": -0.46, "TASK": -1.05, "r²SCAN": -0.81}, "−1/−2, which are never the lowest together in HSE06": {"HSE06": -1.61, "HISS": -1.58, "TASK": -2.5, "r²SCAN": -1.93}}}, "agreement_of_the_functionals": {"spread_of_the_binding_energy_at_mid-gap": "0.73 eV, or 7% of HSE06's binding energy", "all_give_the_reaction_with_the_elements_one_sign": true}, "passivated_in_HSE06": [{"charge": "0", "net_spin_moment_mu_B": 0, "atoms": [{"atom": "F243", "bonds_angstrom": {"Al127": 1.876, "As97": 1.921}, "bond_angles_degrees": [148.8], "iao_charge": -0.46}, {"atom": "F244", "bonds_angstrom": {"Al119": 1.74}, "iao_charge": -0.6}, {"atom": "As97", "bonds_angstrom": {"F243": 1.921, "As100": 2.494, "Ga89": 2.55, "Ga90": 2.59}, "bond_angles_degrees": [93.7, 101.7, 109.5, 114.1, 117.1, 118.2], "iao_charge": 0.49, "iao_charge_in_the_clean_stack": -0.1}, {"atom": "As100", "bonds_angstrom": {"As97": 2.494, "Al242": 2.501, "Ga93": 2.518, "Ga92": 2.543}, "bond_angles_degrees": [100.2, 102.7, 103.1, 109.9, 110.2, 126.7], "iao_charge": -0.08, "iao_charge_in_the_clean_stack": -0.12}], "distances_across_the_defect_angstrom": {"As97–As100": 2.49}, "new_bonds_angstrom": {"As97–F243": 1.92, "Al119–F244": 1.74, "Al127–F243": 1.88}, "largest_move_of_a_host_atom_angstrom": {"within 5 Å": 0.59, "beyond": 0.14}, "localised_orbitals": [{"eV": 1.26, "spin": "both", "filling": 0.0, "share_on_the_near_atoms": 0.71, "largest_shares": {"As97": 0.35, "F243": 0.11, "As100": 0.05}}, {"eV": 1.74, "spin": "both", "filling": 0.0, "share_on_the_near_atoms": 0.41, "largest_shares": {"As100": 0.11, "As97": 0.1, "Ga90": 0.05, "As4": 0.03}}], "included_correction_for_periodic_images_eV": -0.05}, {"charge": "−1", "net_spin_moment_mu_B": 1, "atoms": [{"atom": "F243", "bonds_angstrom": {"Al127": 1.727}, "iao_charge": -0.57}, {"atom": "F244", "bonds_angstrom": {"Al119": 1.739}, "iao_charge": -0.6}, {"atom": "As97", "bonds_angstrom": {"As100": 2.465, "Ga89": 2.488, "Ga90": 2.508}, "bond_angles_degrees": [108.8, 114.2, 116.5], "iao_charge": 0.17, "iao_charge_in_the_clean_stack": -0.1}, {"atom": "As100", "bonds_angstrom": {"As97": 2.465, "Al242": 2.493, "Ga93": 2.494, "Ga92": 2.524}, "bond_angles_degrees": [99.5, 100.8, 104.3, 111.5, 111.8, 124.8], "iao_charge": -0.07, "iao_charge_in_the_clean_stack": -0.12}, {"atom": "O132", "bonds_angstrom": {"Al141": 1.706, "Al231": 1.779}, "bond_angles_degrees": [132.7], "iao_charge": -0.94, "iao_charge_in_the_clean_stack": -0.92}, {"atom": "Al174", "bonds_angstrom": {"O175": 1.764, "O147": 1.791, "O205": 1.795, "O203": 1.852}, "bond_angles_degrees": [94.6, 100.6, 102.2, 103.7, 125.1, 126.8], "iao_charge": 1.36, "iao_charge_in_the_clean_stack": 1.34}], "distances_across_the_defect_angstrom": {"As97–As100": 2.47}, "new_bonds_angstrom": {"Al119–F244": 1.74, "Al127–F243": 1.73}, "broken_bonds_angstrom": {"O132–Al174": 2.45}, "largest_move_of_a_host_atom_angstrom": {"within 5 Å": 0.65, "beyond": 0.18}, "hirshfeld_spins": {"As97": 0.56, "F243": 0.09}, "hyperfine_couplings_MHz": [{"atom": "F243", "isotope": "F-19", "isotropic": 654.3, "principal_values": [513.9, 516.0, 932.9]}, {"atom": "As97", "isotope": "As-75", "isotropic": 468.5, "principal_values": [251.3, 258.7, 895.4]}, {"atom": "As82", "isotope": "As-75", "isotropic": 83.7, "principal_values": [68.4, 71.1, 111.5]}, {"atom": "Ga77", "isotope": "Ga-69", "isotropic": 77.7, "principal_values": [69.5, 70.4, 93.3]}], "localised_orbitals": [{"eV": -0.07, "spin": "up", "filling": 1.0, "share_on_the_near_atoms": 0.61, "largest_shares": {"As97": 0.37, "As82": 0.08, "F243": 0.08, "As104": 0.06}}, {"eV": 1.39, "spin": "down", "filling": 0.0, "share_on_the_near_atoms": 0.68, "largest_shares": {"As97": 0.38, "F243": 0.07, "As100": 0.06, "Ga90": 0.06}}], "included_correction_for_periodic_images_eV": 0.08}, {"charge": "−2", "net_spin_moment_mu_B": 0, "atoms": [{"atom": "F243", "bonds_angstrom": {"Al140": 1.76, "Al160": 1.854}, "bond_angles_degrees": [116.5], "iao_charge": -0.5}, {"atom": "F244", "bonds_angstrom": {"Al119": 1.888, "Al192": 1.948}, "bond_angles_degrees": [79.9], "iao_charge": -0.56}, {"atom": "As97", "bonds_angstrom": {"Ga89": 2.495, "Ga90": 2.531, "As100": 2.547}, "bond_angles_degrees": [100.7, 102.2, 105.0], "iao_charge": -0.1, "iao_charge_in_the_clean_stack": -0.1}, {"atom": "As100", "bonds_angstrom": {"Al242": 2.469, "Ga93": 2.5, "Ga92": 2.527, "As97": 2.547}, "bond_angles_degrees": [94.1, 107.7, 108.9, 109.1, 109.8, 125.7], "iao_charge": -0.09, "iao_charge_in_the_clean_stack": -0.12}, {"atom": "O132", "bonds_angstrom": {"Al141": 1.693, "Al231": 1.758}, "bond_angles_degrees": [136.1], "iao_charge": -0.95, "iao_charge_in_the_clean_stack": -0.92}, {"atom": "Al174", "bonds_angstrom": {"O175": 1.762, "O205": 1.778, "O147": 1.799, "O203": 1.842}, "bond_angles_degrees": [93.1, 103.1, 105.4, 109.1, 121.0, 124.0], "iao_charge": 1.36, "iao_charge_in_the_clean_stack": 1.34}, {"atom": "O133", "bonds_angstrom": {"Al230": 1.815, "Al206": 1.84, "Al210": 1.862}, "bond_angles_degrees": [97.6, 118.5, 138.0], "iao_charge": -0.9, "iao_charge_in_the_clean_stack": -0.91}, {"atom": "Al140", "bonds_angstrom": {"F243": 1.76, "O186": 1.777, "O193": 1.874, "As104": 2.38}, "bond_angles_degrees": [88.0, 97.3, 103.0, 119.7, 120.9, 125.3], "iao_charge": 1.08, "iao_charge_in_the_clean_stack": 1.04}], "distances_across_the_defect_angstrom": {"As97–As100": 2.55}, "new_bonds_angstrom": {"Al119–F244": 1.89, "O133–Al210": 1.86, "Al140–F243": 1.76, "Al160–F243": 1.85, "Al192–F244": 1.95}, "broken_bonds_angstrom": {"O132–Al174": 2.68, "O133–Al140": 3.42, "O145–Al182": 2.34, "O148–Al214": 2.58, "Al180–O194": 2.75, "O215–Al223": 2.7}, "largest_move_of_a_host_atom_angstrom": {"within 5 Å": 1.36, "beyond": 0.37}, "included_correction_for_periodic_images_eV": 0.28, "near_atoms_angstrom": {"As100": [0.96, -0.15, -0.59], "As97": [-0.88, 1.59, -0.41], "Al242": [1.49, -0.1, 1.82], "O155": [-0.19, 0.05, 2.37], "Ga92": [0.09, -2.15, -1.87], "Ga89": [-2.66, 0.54, -1.81], "Al206": [-1.52, -1.35, 2.58], "Al127": [-1.24, 1.59, 2.66], "Ga93": [2.87, 0.81, -1.9], "F244": [1.8, -2.97, 0.95], "O238": [-0.38, -2.75, 2.39], "O193": [-2.74, 0.07, 2.54], "O189": [2.45, -1.42, 2.59], "As104": [-3.67, -1.19, -0.42], "O183": [-0.05, 3.06, 2.45], "Ga90": [0.03, 3.48, -1.82], "Al119": [1.3, -2.83, 2.76], "H105": [-1.23, -3.96, 0.57], "As82": [1.48, 2.17, -3.36], "As99": [-0.83, -4.26, -0.84], "Al140": [-4.29, 0.1, 1.48], "O133": [-2.73, -2.74, 2.58], "O176": [-2.44, 2.96, 2.92], "F243": [-4.24, 1.86, 1.58], "Al192": [3.56, -3.0, 1.79], "Al210": [-1.52, -4.12, 2.91], "As98": [0.94, 5.35, -0.42], "O164": [2.55, -4.12, 2.88], "O186": [5.44, -0.12, 2.2], "Al160": [-4.18, 2.59, 3.28], "Al230": [-4.48, -3.0, 2.98], "O203": [-0.64, -1.79, 6.85], "O205": [2.29, -2.13, 7.03], "Al141": [-1.99, -0.8, 7.51], "Al174": [0.86, -1.45, 7.85], "O175": [1.36, 0.2, 8.21], "Al231": [0.0, 1.56, 8.36], "O132": [-1.12, 0.22, 8.55], "O147": [0.42, -2.66, 9.11]}}], "higher_forms_with_the_passivant": {"charge 0": {"r²SCAN": [{"eV_higher": 0.23, "net_spin_moment_mu_B": 0, "new_bonds_angstrom": {"As97–F243": 1.98, "Al119–F244": 1.72, "Al127–F243": 1.83, "O228–Al242": 1.91}, "broken_bonds_angstrom": {"As100–Al242": 3.24}}, {"eV_higher": 0.45, "net_spin_moment_mu_B": 0, "new_bonds_angstrom": {"As102–F243": 1.8, "Al119–F244": 1.74}, "broken_bonds_angstrom": {"O132–Al174": 2.47}}, {"eV_higher": 1.45, "net_spin_moment_mu_B": 0, "new_bonds_angstrom": {"As82–As97": 2.47, "Ga89–F243": 1.93, "Al119–F244": 1.74}, "broken_bonds_angstrom": {"As82–Ga90": 3.33, "Ga89–As97": 2.98}}]}, "charge −2": {"r²SCAN": [{"eV_higher": 0.55, "net_spin_moment_mu_B": 0, "new_bonds_angstrom": {"Al119–F244": 1.73, "Al140–F243": 1.89, "Al160–F243": 1.81}, "broken_bonds_angstrom": {"O132–Al174": 2.58}}, {"eV_higher": 0.83, "net_spin_moment_mu_B": 0, "new_bonds_angstrom": {"Al119–O155": 2.1, "Al119–F244": 1.74, "Al140–F243": 1.88, "Al160–F243": 1.8}, "broken_bonds_angstrom": {"Al127–O155": 2.75, "O132–Al174": 2.62}}, {"eV_higher": 2.4, "net_spin_moment_mu_B": 0, "new_bonds_angstrom": {"Al119–F244": 1.74, "Al127–F243": 1.75}, "broken_bonds_angstrom": {"O132–Al174": 2.58}}]}}, "run_times": ["r²SCAN relaxation in our DFT code, 27 runs (242 to 243 atoms): 124 to 1,635 s each on 16 vCPUs (AMD EPYC, AMD EPYC 9R45, Intel Xeon, Intel Xeon 6975P-C, Intel Xeon Platinum 8488C).", "search of the defect's forms with the learned potential PET-MAD, 6 runs (242 to 244 atoms): 187 to 352 s each on 16 vCPUs (AMD EPYC, Intel Xeon).", "r²SCAN single point with a search for lower states in our DFT code, 6 runs (242 to 243 atoms): 100 to 215 s each on 32 vCPUs (AMD EPYC, Intel Xeon).", "r²SCAN rough single points on the proposed forms in our DFT code, 16 runs (242 to 244 atoms): 31 to 288 s each on 16 vCPUs (AMD EPYC, AMD EPYC 9755, Intel Xeon, Intel Xeon 6975P-C).", "relaxations with a learned potential, and not DFT, 14 runs (242 to 244 atoms): 4 to 16 s each on one shared H100.", "HSE06 relaxation in our DFT code (242 atoms): 32 s on one H200.", "HSE06 single point with a search for lower states in our DFT code (242 atoms): 48 s on one H200.", "HSE06 relaxation in our DFT code, 8 runs (242 to 243 atoms): 302 to 1,603 s each on 32 vCPUs (AMD EPYC, Intel Xeon).", "HSE06 single point with a search for lower states in our DFT code, 5 runs (242 to 244 atoms): 47 to 52 s each on one H100.", "r²SCAN relaxation in our DFT code, 27 runs (242 to 244 atoms): 14 to 30 s each on one H100.", "r²SCAN single point with a search for lower states in our DFT code, 4 runs (244 atoms): 14 to 17 s each on one H100.", "HSE06 relaxation in our DFT code, 3 runs (244 atoms): 21 to 36 s each on one H100.", "HISS single point with a search for lower states in our DFT code, 5 runs (242 to 244 atoms): 62 to 64 s each on one H100.", "HISS single point with a search for lower states in our DFT code (242 atoms): 74 s on one H200.", "TASK single point with a search for lower states in our DFT code, 5 runs (242 to 244 atoms): 15 to 18 s each on one H100.", "TASK single point with a search for lower states in our DFT code (242 atoms): 99 s on 32 vCPUs (AMD EPYC).", "HSE06 single point with a search for lower states in our DFT code, 2 runs (243 atoms): 1,023 to 1,811 s each on 32 vCPUs (AMD EPYC, Intel Xeon)."]}